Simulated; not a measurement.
{"formula": "ZnF2", "space_group": "P4_2/nmc", "property": "electric field gradients and quadrupole couplings", "method": {"name": "r²SCAN", "program": "dft", "known_error": "In our tests on 74 crystals, 83 quadrupole couplings of various elements lay typically 10% from the measured ones, and within 25% four times in five, though small ones can be far off."}, "notes": ["The gradients are for atoms at rest. Vzz is the tensor's principal value of largest size. A coupling is the size of eQVzz/h, for the isotope's tabulated quadrupole moment Q (Stone, IAEA, INDC(NDS)-0833, 2021).", "The remaining notes are on the crystal's structure and ground state.", "The gap of a halide in r²SCAN is typically 25 to 35% too narrow, by our tests."], "caution": "The crystal's structure or ground state is in some doubt; see the notes after the results.", "values": {"sites": {"Zn": {"Vzz_1e21_V_per_m2": 4.96, "asymmetry": 0.0, "Vzz_axis": "along c", "isotope": "67Zn", "quadrupole_coupling_size_MHz": 14.6, "highest_NQR_line_MHz": 4.39}, "F": {"Vzz_1e21_V_per_m2": 7.6, "asymmetry": 0.5}}}, "structure": {"origin_choice": 2, "cell": {"a": 3.503, "c": 5.432}, "sites": [["Zn", "2a", 0.75, 0.25, 0.75], ["F", "4d", 0.25, 0.25, 0.0891]], "relaxed_in": "r²SCAN", "starting_structure": "a calculated one from the Open Quantum Materials Database"}, "ground_state": {"method": "r²SCAN", "program": "dft", "energy_above_hull_meV_per_atom": 64, "magnetic_order": "none"}, "notes_on_the_results": {"notes": ["The remaining notes are on the crystal's structure and ground state.", "The crystal lies 64 meV per atom above another structure of this formula, a measured one (COD 2103615) in space group P4_2/mnm."]}, "run_times": {"this_property": ["r²SCAN single point with electric field gradients (6 atoms, 576 k-points): 9 s on 4 vCPUs (Intel Xeon)."]}}